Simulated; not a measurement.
{"formula": "Ti2VO4", "space_group": "Fdd2", "property": "dielectric response", "method": {"name": "r²SCAN+U (U = 1.4 eV on Ti and 1 eV on V) finite displacements for the vibrations and the Born charges, by forces and Berry phases, and HSE06 perturbation theory for the electronic permittivity, at 0 K, in its magnetic order", "program": "dft", "known_error": "In our tests of this method on magnetic insulators in which HSE06 gave a value, most of them with a U, the electronic permittivity was typically 5% from the measured one (12 crystals, whose mean errors reached 10%), and the static one typically 7% (15, many measured at room temperature, whose mean errors reached 21%)."}, "notes": ["Perturbation theory here doesn't take r²SCAN with spin, so the electronic permittivity is HSE06's, on the same structure.", "The indices and the reflectance, at normal incidence, hold well below the gap and above the vibrations, and the polarisability is by Clausius and Mossotti's relation. A single permittivity is a mean over directions, and the single index and the reflectance follow from the mean electronic permittivity. The principal indices are listed lowest first, and the birefringence is their spread.", "Tensors have x along a and y in the plane of a and b, and a Born tensor is that of the atom at its site's listed position, with a row for each direction of the field. An element's sites are numbered in the structure's order.", "The listed frequencies are harmonic, at Γ and transverse, with each degenerate set given once. Stability away from Γ wasn't calculated.", "The static permittivity is for a cell that keeps its shape, so it leaves out any part from a piezoelectric strain.", "The remaining notes are on the crystal's structure and ground state.", "In our tests on oxides, the gap in r²SCAN with a U missed measured ones by 0.5 eV on average, and was about as often too wide as too narrow.", "r²SCAN+U can choose the wrong magnetic order, or give one to a crystal that really has none."], "caution": "Some of these results are doubtful; see the notes after them.", "values": {"static_permittivity": 16.2, "electronic_permittivity": 6.26, "ionic_permittivity": 9.9, "refractive_index": 2.5, "principal_refractive_indices": [2.456, 2.492, 2.559], "birefringence": 0.103, "reflectance_below_the_gap": 0.184, "electronic_polarisability_Å3_per_formula_unit": 11.3, "static_permittivity_tensor": [[16.6, 0, 0], [0, 14.5, 0], [0, 0, 17.4]], "electronic_permittivity_tensor": [[6.55, 0, 0], [0, 6.21, 0], [0, 0, 6.03]], "born_charges_e": [{"site": "Ti", "mean": 3.99, "tensor": [[3.93, 0.28, 0.62], [0.24, 3.44, -0.19], [0.48, 0.15, 4.59]]}, {"site": "V", "mean": 1.38, "tensor": [[1.33, 0.02, 0], [-0.21, 1.43, 0], [0, 0, 1.39]]}, {"site": "O1", "mean": -2.5, "tensor": [[-2.44, -0.72, -0.43], [-0.71, -2.03, -0.06], [-0.27, -0.18, -3.03]]}, {"site": "O2", "mean": -2.18, "tensor": [[-2.16, -0.49, 0.5], [-0.38, -2.12, -0.02], [0.32, -0.02, -2.25]]}], "infrared_active_frequencies_cm-1": [155, 186, 215, 228, 229, 258, 265, 293, 306, 308, 337, 345, 354, 355, 386, 407, 419, 422, 431, 441, 464, 470, 514, 528, 545, 552, 554, 572, 612], "permittivity_that_each_adds": [0.18, 0.27, 0.31, 0.11, 0.15, 0.44, 0.0, 1.35, 1.05, 0.08, 0.74, 0.0, 0.3, 0.9, 0.05, 0.27, 0.06, 0.8, 0.68, 0.43, 0.03, 0.05, 0.04, 0.93, 0.12, 0.19, 0.14, 0.0, 0.26], "other_optical_frequencies_cm-1": [171, 193, 225, 271, 337, 394, 435, 486, 543, 620], "highest_polar_longitudinal_frequency_cm-1": 727}, "structure": {"cell": {"a": 9.823, "b": 9.999, "c": 6.056}, "sites": [["Ti", "16b", 0.027, 0.2547, 0], ["V", "8a", 0, 0, 0.2346], ["O", "16b", 0.1025, 0.3315, 0.2665], ["O", "16b", 0.1226, 0.3312, 0.7272]], "relaxed_in": "r²SCAN+U (U = 1.4 eV on Ti and 1 eV on V)", "starting_structure": "a calculated one from the Alexandria database"}, "ground_state": {"method": "r²SCAN+U", "program": "dft", "energy_above_hull_meV_per_atom": 49, "magnetic_order": "ferrimagnetic"}, "notes_on_the_results": {"notes": ["Of the 9.90 that the ions add to the mean permittivity, 1.35 comes from the vibration at 293 cm⁻¹ (kinetic energy 42% O, 41% Ti and 17% V), 1.05 from that at 306 cm⁻¹ (67% O and 31% Ti) and 0.93 from that at 528 cm⁻¹ (85% O). The lowest vibration that adds 0.1 or more is at 155 cm⁻¹ (66% Ti, 21% O and 13% V), and adds 0.18. The polar vibrations' mean frequency, weighted by what each adds and taken over inverse squares, is 321 cm⁻¹.", "The lowest optical vibration's kinetic energy is 66% Ti, 21% O and 13% V, and the highest one's 99% O.", "Where the gap without exact exchange is narrow or closed, as it is here, HSE06's electronic permittivity can be far off.", "For comparison, the crystal was relaxed again and calculated wholly in PBEsol, with a U of 4 eV on Ti and 2.4 eV on V. Its volume there is 0.5% larger. Its gap on the k-mesh is then 0.85 eV. That gives a mean electronic permittivity of 6.45 and a static one of 15.9, with the lowest vibration at 153 cm⁻¹. That relaxation, and any run in PBEsol with phonons or Berry phases, count in this record's times, but not in its values.", "The remaining notes are on the crystal's structure and ground state.", "The lowest calculated mixture of competing phases rests on the fitted energy of V, with which that metal's compounds are usually off by 0.1 eV for each of its atoms, and seldom by over 0.3. Alloys and other metal-rich compounds of V are left out in r²SCAN+U, and one of them might lower the mixture."]}, "run_times": {"this_property": ["r²SCAN+U finite-difference Γ-point phonons with their ground state (14 atoms, 256 k-points, spin-polarised): 11 min on 16 vCPUs (AMD EPYC).", "r²SCAN+U single point with Berry-phase polarisation, 22 runs (14 atoms, 7×7×7 k-mesh, spin-polarised): 21 to 57 s each on 16 vCPUs (AMD EPYC), summing to 18 min.", "HSE06 single point (14 atoms, 45 k-points, spin-polarised): 3.1 min on 16 vCPUs (AMD EPYC).", "HSE06 DFPT permittivity and Born charges with their ground state (14 atoms, 45 k-points, further k-points of its own for the field's response, spin-polarised): 5.5 min on 16 vCPUs (AMD EPYC).", "PBEsol+U single point, 4 runs (14 atoms, spin-polarised): from 7 s (4×4×4 k-mesh) to 12 s (32 k-points, light settings) on 4 vCPUs, summing to 38 s.", "PBEsol+U single point (14 atoms, 256 k-points, spin-polarised): 10 s on 16 vCPUs (AMD EPYC).", "PBEsol+U search for the lowest filling of the orbitals, 2 runs (14 atoms, 3×3×3 k-mesh, spin-polarised, light settings): 8 to 28 s each on 4 vCPUs.", "PBEsol+U relaxation (14 atoms, 5×5×5 k-mesh, spin-polarised, 6 steps): 44 s on 4 vCPUs (Intel Xeon).", "PBEsol+U single point with band energies, 2 runs (14 atoms, 256 k-points, spin-polarised): 45 s (bands at 22 k-points) and 58 s (bands at 136 k-points) on 4 vCPUs (Intel Xeon).", "PBEsol+U single point with band energies (14 atoms, 256 k-points, bands at 15 k-points, spin-polarised): 27 s on 16 vCPUs (Intel Xeon).", "PBEsol+U DFPT Γ-point phonons, permittivity and Born charges with their ground state (14 atoms, 96 k-points, 384-point k-mesh for the field's response in a reduced basis, spin-polarised): 5.9 min on 16 vCPUs (AMD EPYC).", "Together these used 12 vCPU-hours."]}}